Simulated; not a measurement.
{"formula": "PdPt2Bi4", "space_group": "C2/m", "property": "electric field gradients and quadrupole couplings", "method": {"name": "r²SCAN+rVV10", "program": "our DFT code", "known_error": "These runs use's own PAW data, which differ from the ground state's."}, "notes": ["Spin–orbit coupling is left out, which can move the gradients at and beside Pt and Bi. In our tests it moved some heavy elements' by next to nothing, and Bi's in Bi₂Se₃ by over half.", "We haven't compared a gradient at Pt with measurement, so the known error doesn't cover it."], "caution": "Some of these results are doubtful; see the notes after them.", "structure": {"cell": {"a": 13.273, "b": 4.215, "c": 7.175, "beta": 121.36}, "sites": [["Pd", "2a", 0, 0, 0], ["Pt", "4i", 0.2537, 0, 0.2663], ["Bi", "4i", 0.1206, 0, 0.4659], ["Bi", "4i", 0.3692, 0, 0.0349]], "relaxed_in": "r²SCAN+rVV10", "starting_structure": "a calculated one from the Alexandria database"}, "values": {"sites": {"Pd": {"Vzz_1e21_V_per_m2": -6.13, "asymmetry": 0.16, "isotope": "105Pd", "quadrupole_coupling_size_MHz": 97.8, "highest_NQR_line_MHz": 29.2}, "Pt": {"Vzz_1e21_V_per_m2": -2.84, "asymmetry": 0.41}, "Bi1": {"Vzz_1e21_V_per_m2": 8.01, "asymmetry": 0.45, "Vzz_axis": "towards a neighbouring Pt", "isotope": "209Bi", "quadrupole_coupling_size_MHz": 81.8, "highest_NQR_line_MHz": 13.4}, "Bi2": {"Vzz_1e21_V_per_m2": 15.9, "asymmetry": 0.37, "Vzz_axis": "at 87° to its shortest bond (to Pt)", "isotope": "209Bi", "quadrupole_coupling_size_MHz": 162, "highest_NQR_line_MHz": 26.8}}}, "ground_state": {"method": "r²SCAN+rVV10", "program": "our DFT code", "energy_above_hull_meV_per_atom": 16, "magnetic_order": "none"}, "notes_on_the_results": {"notes": ["The gradients are for atoms at rest. Vzz is the tensor's principal value of largest size. A coupling is the size of eQVzz/h, for the isotope's tabulated quadrupole moment Q (Stone, IAEA, INDC(NDS)-0833, 2021, and for Bi arXiv:2503.19488). A site's number counts its element's sites in the structure's order.", "By Löwdin's projections in our DFT code, Bi1's p orbital along the axis of Vzz holds 1.03 electrons, and the two across it 1.06 each on average; Bi2's p orbital along the axis of Vzz holds 1.00 electrons, and the two across it 1.06 each on average. These counts move charge from anions to cations, so they compare only between sites with like neighbours, and to about 0.03 electron. In our tests an imbalance of under 0.2 electron followed the gradient poorly.", "The gradient at Pd and Pt is what is left of large parts that cancel. In our repeats of gradients over 0.3 × 10²¹ V/m² that passed our other checks, our DFT code's and VASP's sizes differed by over a quarter at 3 of 36 sites of Pd.", "At Pd and Pt, a coarser mesh of k-points may change the gradient by up to a quarter, or by 0.04 × 10²¹ V/m² where it is small."]}, "run_times": {"this_property": ["Our DFT code, r²SCAN+rVV10 single point with electric field gradients (7 atoms, 2,400 k-points): 1.9 min on 16 vCPUs (Intel Xeon).", "Our DFT code, r²SCAN+rVV10 single point with electric field gradients on a coarser k-mesh as a check (7 atoms, 1,152 k-points): 1.9 min on 4 vCPUs (Intel Xeon).", "Our DFT code, r²SCAN+rVV10 single point (7 atoms, 540 k-points): 13 s on 16 vCPUs (AMD EPYC).", "Together these used 42 vCPU-minutes."]}}